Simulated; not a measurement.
{"formula": "Sr4Se3S", "space_group": "P4/mmm", "property": "point defect", "of": {"defect": "Se on S's site"}, "method": {"name": "DD-RSH-CAM supercell at one k-point, with the atoms held where r²SCAN+rVV10 left them after a search in PBEsol, and corrected for its size", "program": "VASP 6.6.1, with our DFT code for the band gap and the permittivities, and pydefect 0.10.1 for the correction"}, "notes": ["Charges from +2 to −2 were calculated, in a supercell of 48 atoms whose images lie 9.8 Å apart. There, at one mean-value k-point, away from Γ, VASP relaxed 17 defect structures with PBEsol, and then, with r²SCAN+rVV10, the best at each charge that the defect held. A relaxation stops, often at its first step in the second functional, once it is predicted to gain under 4 meV more in the first or 8 meV in the second, and that gain is counted. One that runs out of steps may have up to 50 meV left. The size correction (after Kumagai and Oba) uses a static permittivity of 10.3 to 10.5 by axis.", "An electron that might trap itself beside it wasn't sought. Only the nearest neighbours are listed, so longer bonds may be left out.", "The remaining notes are on the crystal's structure and ground state.", "The gap in r²SCAN+rVV10 is typically 20 to 30% too narrow, by our tests."], "caution": "Some of these results are doubtful; see the notes after them.", "structure": {"cell": {"a": 4.377, "c": 12.371}, "sites": [["Sr", "1a", 0, 0, 0], ["Sr", "1b", 0, 0, 0.5], ["Sr", "2h", 0.5, 0.5, 0.2549], ["Se", "1c", 0.5, 0.5, 0], ["Se", "2g", 0, 0, 0.2516], ["S", "1d", 0.5, 0.5, 0.5]], "relaxed_in": "r²SCAN+rVV10", "starting_structure": "a calculated one from the Open Quantum Materials Database"}, "values": {"host_band_gap_eV": 3.79, "stable_charges": [0], "transition_levels": []}, "ground_state": {"method": "r²SCAN+rVV10", "program": "our DFT code", "energy_above_hull_meV_per_atom": 8, "magnetic_order": "none"}, "notes_on_the_results": {"notes": ["VASP then ran DD-RSH-CAM on two of the defect's structures and on the perfect cell, with the atoms held. Those are the states that were stable in r²SCAN or might become so, and the hybrid hasn't tested any other charge. The valence-band top is the perfect cell's highest level, moved by r²SCAN's step from its k-point to the true top, and the gap of 3.8 eV is DD-RSH-CAM's by our DFT code. DD-RSH-CAM's share of exact exchange falls from 100% at short range to 22% at long range, which is the inverse of the crystal's electronic permittivity, and is half way between at 0.4 Å.", "The defect is neutral at every Fermi level, with no level found in the gap. No positive state was found to be stable in the gap (though the crossing (+2/0) lies only 0.10 eV inside the valence band). No negative state was found to be stable in the gap.", "Counting from the valence-band top, the study from r²SCAN+rVV10's energies, in HSE06's gap of 3.1 eV, has no level in the gap.", "At a charge of 0, it has 6 Sr at 3.09 to 3.14 Å, where S had 6 Sr at 3.03 to 3.09 Å.", "Another form of this crystal is 4 meV per atom lower, so this one may be unstable to a distortion that this supercell can't hold."], "on_the_method": {"known_error": "This sort of defect wasn't checked systematically, but donors' levels deeper than 0.1 eV were 0.4 eV from measured ones on average, and anion vacancies' 0.2 eV."}}, "run_times": {"this_property": ["Our DFT code, r²SCAN DFPT permittivity and Born charges with their ground state (8 atoms, 72 k-points, further k-points of its own for the field's response): 9 s on 16 vCPUs (AMD EPYC).", "Our DFT code, RPA@r²SCAN dielectric matrix at one q-point with its ground state (8 atoms, 4 k-points, 988 empty bands, 150 eV screening cutoff): 29 s on 16 vCPUs (Intel Xeon).", "Our DFT code, DD-RSH-CAM single point (8 atoms, 36 k-points): 32 s on 16 vCPUs (Intel Xeon).", "Our DFT code, r²SCAN single point, 2 runs (8 atoms): 12 s (36 k-points) and 19 s (144 k-points) on 4 vCPUs (Intel Xeon).", "Our DFT code, r²SCAN single point with band energies, 3 runs (8 atoms): from 10 s (36 k-points, bands at 8 k-points) to 16 s (36 k-points, bands at 40 k-points) on 4 vCPUs (Intel Xeon), summing to 39 s.", "Our DFT code, HSE06 single point (8 atoms, 36 k-points): 24 s on 16 vCPUs (Intel Xeon).", "Our DFT code, r²SCAN DFPT Γ-point phonons, permittivity and Born charges with their ground state (8 atoms, 72 k-points, further k-points of its own for the field's response): 55 s on 16 vCPUs (Intel Xeon).", "pydefect, finite-size charge corrections, 19 runs: 2 to 4 s each on 4 vCPUs, summing to 46 s.", "Its runs, timed or not, include those on the perfect crystal, and the semilocal search for the defect's structures."]}}